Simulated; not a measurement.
{"material": "amorphous Si₈₇Al₁₃ oxynitride with 61% N", "family": "silicate glasses and oxynitrides", "design": {"base": "Si", "second": "Al", "second_percent": 13, "third": null, "third_percent": 0, "fourth": null, "fourth_percent": 0, "nitrogen": 61}, "nominal_atomic_percent": {"Al": 5.24, "N": 36.43, "O": 23.29, "Si": 35.04}, "method": "One cell of this glass, which learned potentials quenched from the melt and DFT then relaxed. One cell's values scatter about the glass's. Springs kept the hot anions from pairing. So fast a quench leaves more disorder than a real glass has, and the composition may really crystallise or unmix. VASP then calculated the cells in r²SCAN+rVV10 at one k-point, without spin. A cell counts as relaxed if no force is over 0.15 eV/Å. A learned potential proposes how the ions follow a strain or a field, and directions in which it slides are pinned. That can leave one cell's modulus a fifth too high. The moduli are Voigt's averages, an upper bound. Neighbours are counted within 1.32 times the cation's usual distance to its three nearest anions, and their means are over the cations. The mean bond length averages each kind of bond's median. The formation energy is from the elements' crystals and molecules, whose runs had their own cutoff and k-meshes, with no correction. The electrons' responses are plain r²SCAN's. The spectrum is of independent electrons on a finer mesh, with the empty bands raised by HSE06's shift. Tauc's line is fitted where α is 30,000 to 200,000 per cm, and no gap is given where it ends well below the cells' lowest transitions. The index is at 633 nm, from ε∞ in a finite field, with that spectrum's dispersion.", "check_against_measurements": {"summary": "Against measurements on dense films and bulk glasses of oxides and oxynitrides, this method's mean error, and its root-mean-square error in a change, were: density 1% low and 5% (45 cases); Young's modulus 18% low and 21% (29 cases); index 1% high and 3% (34 cases); dielectric constant κ 3% low and 37% (76 cases); Tauc gap 13% low and 23% (31 cases, and 1 with no value). Over amorphous materials of all sorts, they were 1% high and 2% for 50 bond lengths, and 1% high and 13% for 53 coordination numbers. No formation energy or thermal conductivity was compared.", "properties": {"density": {"bar": "met", "least_change_taken_as_resolved": "12%"}, "Young's modulus": {"bar": "missed, with an error in a change of 21% (23% among films), against a bar of 11% and 64% for predicting no change", "least_change_taken_as_resolved": "26%"}, "refractive index": {"bar": "missed, with an error in a change of 4.1% among films, against a bar of 3.5% and 19% for predicting no change", "least_change_taken_as_resolved": "7%"}, "dielectric constant κ": {"bar": "missed, with an error in a change of 37% (45% among films), against a bar of 15% and 90% for predicting no change", "least_change_taken_as_resolved": "45%"}, "Tauc gap": {"bar": "missed, with an error in a change of 23%, against a bar of 9% and 39% for predicting no change", "least_change_taken_as_resolved": "26%"}, "mean bond length": {"bar": "missed, with an error in a change of 2.7% among films, against a bar of 2% and 22% for predicting no change", "least_change_taken_as_resolved": "4%"}, "mean coordination number": {"bar": "missed, with an error in a change of 13% (15% among films), against a bar of 10% and 69% for predicting no change", "least_change_taken_as_resolved": "17%"}}}, "atoms_in_the_cell": {"Al": 5, "N": 37, "O": 24, "Si": 36}, "density_g_per_cm3": 2.94, "youngs_modulus_gpa": 204.172, "mean_coordination": 4.073, "mean_bond_length_angstrom": 1.718, "formation_energy_ev_per_atom": -1.779, "static_dielectric_constant": 7.516, "refractive_index": 1.859, "tauc_gap_ev": 5.24, "bulk_modulus_gpa": 131.922, "shear_modulus_gpa": 82.191, "electronic_dielectric_constant": 3.379, "hse06_gap_between_levels_at_gamma_ev": 4.613, "failures": [], "structure_from_the_learned_potential": {"cubic_cell_side_angstrom": 10.508, "positions_angstrom": {"Al": [[1.512, 5.414, 1.272], [7.042, 8.519, 5.461], [1.18, 9.966, 4.126], [7.175, 1.375, 6.053], [9.492, 1.215, 2.38]], "N": [[8.016, 4.787, 3.026], [5.108, 8.117, 5.315], [4.989, 5.593, 0.699], [7.494, 4.008, 0.503], [2.984, 10.374, 1.14], [8.398, 10.305, 2.926], [5.222, 10.044, 9.491], [10.294, 4.729, 1.165], [10.485, 8.515, 4.165], [7.941, 8.025, 7.045], [2.538, 4.376, 10.426], [9.361, 2.071, 0.668], [7.324, 3.134, 5.309], [3.203, 9.824, 4.105], [9.241, 5.98, 4.934], [6.603, 5.939, 8.865], [0.21, 3.746, 9.184], [7.938, 2.955, 8.664], [4.362, 2.921, 1.367], [0.866, 6.056, 6.077], [9.555, 2.458, 3.796], [4.424, 9.887, 6.853], [0.897, 1.039, 5.085], [6.078, 1.516, 7.506], [5.249, 0.618, 2.647], [7.707, 7.809, 3.854], [8.99, 5.342, 7.625], [5.233, 3.932, 9.334], [2.987, 5.429, 7.983], [1.431, 2.242, 0.958], [6.391, 10.423, 4.947], [5.515, 4.219, 6.925], [3.384, 5.801, 5.031], [2.86, 1.745, 3.182], [7.08, 2.147, 2.8], [8.813, 7.59, 9.392], [6.201, 5.714, 4.759]], "O": [[1.091, 6.047, 3.513], [10.464, 9.145, 8.046], [2.445, 4.374, 2.533], [9.993, 3.426, 6.471], [4.886, 7.031, 7.675], [1.786, 3.602, 4.831], [2.495, 6.814, 1.26], [7.714, 6.328, 0.896], [9.39, 8.07, 1.677], [4.498, 8.235, 0.577], [0.559, 0.134, 2.397], [4.565, 7.038, 2.901], [3.698, 1.392, 8.598], [4.99, 3.348, 4.037], [2.671, 7.844, 6.638], [8.88, 0.982, 6.133], [2.064, 3.116, 7.683], [7.226, 9.031, 0.554], [2.626, 9.188, 9.233], [6.897, 1.226, 0.059], [8.004, 10.146, 8.833], [3.28, 1.708, 5.96], [1.479, 0.547, 7.724], [0.628, 10.426, 10.22]], "Si": [[6.488, 5.271, 10.403], [8.04, 3.206, 3.753], [7.977, 6.634, 8.169], [8.866, 8.884, 8.248], [9.906, 5.174, 6.23], [6.206, 3.111, 8.097], [5.374, 2.406, 2.686], [8.607, 4.911, 1.453], [7.917, 2.476, 10.38], [4.792, 6.644, 4.434], [4.231, 8.212, 6.866], [1.192, 9.889, 8.788], [4.653, 9.832, 5.108], [3.812, 9.491, 10.363], [6.858, 0.438, 3.273], [1.391, 0.51, 1.006], [2.234, 2.024, 4.74], [4.097, 6.893, 1.356], [9.002, 8.715, 3.17], [0.099, 3.19, 0.334], [2.487, 6.206, 6.557], [4.961, 5.403, 8.098], [0.178, 6.881, 4.633], [8.326, 7.83, 0.469], [2.731, 2.837, 1.888], [2.602, 1.659, 7.456], [5.914, 4.077, 5.272], [1.952, 4.259, 8.82], [7.753, 6.111, 4.096], [4.221, 4.141, 0.175], [4.927, 0.454, 8.08], [9.339, 3.753, 8.161], [9.955, 1.885, 5.344], [6.846, 10.21, 10.004], [2.211, 4.973, 4.09], [3.617, 0.234, 2.72]]}}, "structure_relaxed_by_dft": {"cubic_cell_side_angstrom": 10.497, "positions_angstrom": {"Al": [[1.498, 5.432, 1.309], [7.031, 8.518, 5.452], [1.187, 9.943, 4.119], [7.17, 1.366, 6.039], [9.484, 1.212, 2.378]], "N": [[8.006, 4.779, 3.026], [5.099, 8.104, 5.318], [4.976, 5.602, 0.69], [7.481, 4.003, 0.506], [2.981, 10.367, 1.125], [8.392, 10.297, 2.927], [5.22, 10.031, 9.471], [10.282, 4.727, 1.168], [10.475, 8.504, 4.162], [7.93, 8.022, 7.036], [2.523, 4.356, 10.436], [9.347, 2.071, 0.677], [7.309, 3.126, 5.306], [3.203, 9.814, 4.093], [9.226, 5.976, 4.931], [6.6, 5.939, 8.854], [0.209, 3.737, 9.177], [7.929, 2.941, 8.659], [4.366, 2.928, 1.36], [0.869, 6.037, 6.058], [9.549, 2.452, 3.793], [4.407, 9.881, 6.85], [0.907, 1.026, 5.079], [6.069, 1.515, 7.485], [5.25, 0.61, 2.625], [7.691, 7.802, 3.843], [8.986, 5.336, 7.623], [5.235, 3.941, 9.325], [2.978, 5.42, 7.996], [1.422, 2.229, 0.963], [6.377, 10.405, 4.935], [5.49, 4.213, 6.918], [3.383, 5.79, 5.038], [2.874, 1.751, 3.169], [7.071, 2.142, 2.804], [8.815, 7.591, 9.381], [6.191, 5.704, 4.755]], "O": [[1.093, 6.04, 3.497], [10.464, 9.122, 8.02], [2.454, 4.375, 2.535], [9.973, 3.417, 6.462], [4.869, 7.038, 7.704], [1.775, 3.593, 4.822], [2.492, 6.824, 1.253], [7.709, 6.322, 0.887], [9.39, 8.059, 1.678], [4.512, 8.248, 0.595], [0.56, 0.128, 2.4], [4.554, 7.039, 2.908], [3.7, 1.41, 8.593], [4.983, 3.345, 4.03], [2.664, 7.829, 6.63], [8.872, 0.972, 6.119], [2.052, 3.118, 7.666], [7.225, 9.025, 0.557], [2.63, 9.161, 9.216], [6.883, 1.227, 0.061], [8.01, 10.146, 8.828], [3.284, 1.712, 5.947], [1.484, 0.55, 7.722], [0.618, 10.403, 10.203]], "Si": [[6.476, 5.262, 10.388], [8.034, 3.201, 3.754], [7.974, 6.633, 8.164], [8.862, 8.88, 8.231], [9.892, 5.166, 6.223], [6.198, 3.108, 8.08], [5.366, 2.401, 2.676], [8.594, 4.906, 1.452], [7.908, 2.473, 10.373], [4.785, 6.634, 4.437], [4.222, 8.206, 6.868], [1.194, 9.869, 8.773], [4.636, 9.824, 5.104], [3.813, 9.484, 10.346], [6.851, 0.436, 3.264], [1.384, 0.501, 1.0], [2.235, 2.018, 4.723], [4.097, 6.901, 1.359], [8.994, 8.708, 3.168], [0.101, 3.188, 0.343], [2.483, 6.19, 6.562], [4.953, 5.404, 8.098], [0.176, 6.871, 4.625], [8.326, 7.824, 0.469], [2.731, 2.84, 1.869], [2.604, 1.664, 7.443], [5.897, 4.069, 5.268], [1.944, 4.247, 8.824], [7.737, 6.104, 4.091], [4.215, 4.146, 0.175], [4.92, 0.46, 8.068], [9.327, 3.744, 8.158], [9.959, 1.871, 5.337], [6.838, 10.2, 9.991], [2.211, 4.965, 4.094], [3.617, 0.23, 2.705]]}}, "run_times": ["melt and quench on the learned potential PET-MAD-S 1.6 (with VASP's single points, to correct its pressure), 6 runs (102 to 104 atoms): 5,187 to 6,943 s each on 4 vCPUs (AMD EPYC).", "r²SCAN+rVV10 relaxation in VASP, 6 runs (102 to 104 atoms): 183 to 395 s each on 16 vCPUs (AMD EPYC, Intel Xeon).", "r²SCAN response to a field in VASP, 4 runs (102 to 104 atoms): 465 to 805 s each on 16 vCPUs (AMD EPYC, Intel Xeon).", "r²SCAN+rVV10 force constants in VASP, 4 runs (102 to 104 atoms): 403 to 476 s each on 16 vCPUs (AMD EPYC, Intel Xeon).", "r²SCAN+rVV10 elastic constants in VASP, 6 runs (102 to 104 atoms): 432 to 779 s each on 16 vCPUs (AMD EPYC, Intel Xeon).", "HSE06 levels in VASP, 4 runs (102 to 104 atoms): 82 to 125 s each on 16 vCPUs (AMD EPYC, Intel Xeon).", "r²SCAN optical spectrum in VASP, 4 runs (102 to 104 atoms): 341 to 553 s each on 16 vCPUs (AMD EPYC, Intel Xeon)."]}